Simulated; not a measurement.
{"formula": "GeSe", "space_group": "Fm-3m", "property": "core-level shift in X-ray photoemission", "of": {"line": "Se 3d", "reference": "2H-NbSe₂, in space group 194"}, "method": {"name": "r²SCAN without spin–orbit coupling, with a core electron lifted to the Fermi level on one atom in a supercell of 32 atoms, and the valence electrons relaxed (ΔSCF). Our own script subtracts the reference crystal's result", "program": "VASP 6.6.1", "known_error": "In our tests on 43 lines of metals it missed the measured shifts by 0.3 eV on average, and Pd's and Pt's in intermetallics were about 0.6 too high."}, "notes": ["A positive shift is a higher binding energy than the reference's. The initial-state part is from the level's depth in the ground state, and the screening part is positive where the hole is screened less well than in the reference. Satellites, vibrations and surfaces are left out.", "The level's depth is from the crystal's own cell, and the screening part from two runs of the supercell with the same settings, with the hole and without. There the hole's atom is a species of its own, and the others may have softer PAW files.", "The reference was calculated at its measured structure.", "The remaining notes are on the crystal's structure and ground state.", "A real form can lie above another if it is made at high pressure or temperature. DFT can also misrank two forms, as r²SCAN puts rutile above anatase, and hcp Co above bcc."], "caution": "Some of these results are doubtful; see the notes after them.", "values": {"binding_energy_from_the_fermi_level_eV": 54.59, "binding_energy_shift_eV": 1.49, "initial_state_part_eV": 1.27, "screening_part_eV": 0.22, "counted_from": "the Fermi level", "reference_counted_from": "the Fermi level"}, "structure": {"cell": {"a": 5.619}, "sites": [["Ge", "4a", 0, 0, 0], ["Se", "4b", 0.5, 0.5, 0.5]], "relaxed_in": "r²SCAN", "starting_structure": "a calculated one from the Materials Project"}, "ground_state": {"method": "r²SCAN", "program": "our DFT code", "energy_above_hull_meV_per_atom": 100, "magnetic_order": "none"}, "notes_on_the_results": {"notes": ["The supercell has few carriers with which to screen the hole, and its Fermi level rises by 0.4 eV, so the energy may be too high by up to that much.", "Its levels on this mesh of k-points leave a gap of 0.4 eV, in whose middle the Fermi level is taken to lie.", "The remaining notes are on the crystal's structure and ground state.", "Another structure of this formula, one from Alexandria in space group R-3m, whose strongest bonds, judged by their lengths, form layers, lies 97 meV per atom below the crystal.", "The ground state's bands, in r²SCAN, touch or overlap only slightly, and that functional can close a real gap."]}, "run_times": {"this_property": ["VASP, r²SCAN ground state with its core levels, 2 runs: 24 s (2 atoms, 17×17×17 k-mesh) and 56 s (6 atoms, 784 k-points) on 16 vCPUs (AMD EPYC).", "VASP, r²SCAN ΔSCF core-level binding energy from a ground state and a core-hole run, 2 runs: 3.4 min (32 atoms, 32 k-points) and 11 min (54 atoms, 3×3×3 k-mesh) on 16 vCPUs (AMD EPYC).", "Together these used 4.3 vCPU-hours.", "Its runs, timed or not, include those on its reference."]}}